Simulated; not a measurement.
{"formula": "CrFeCoAl", "space_group": "F-43m", "property": "orbital make-up of the electronic states", "method": {"name": "r²SCAN, with Löwdin's projections of the states", "program": "our DFT code", "known_error": "In our tests on 61 crystals, our DFT code and VASP agreed within 0.05 eV on a centre and 1 point on a share nine times in ten, but another choice of orbitals often changes a share by 10 to 60% of itself, and typically moves a centre by 0.1 eV, or by 0.3 for an early metal's d and 0.7 for a metal's p."}, "notes": ["Our DFT code projects the states on free atoms' orbitals, made orthogonal by Löwdin's method, and our own script averages over energy, so counts and shares are approximate.", "A shell's centre is the mean energy of the middle 80% of its filled states, over all its element's atoms, and its marks are the means around their 10% and 90% points. Its count includes its share of the bonds, so a formally empty shell has one too.", "Energies are from the Fermi level, and states are counted down to −12 eV, or −17 for Cr 3d and Al 3p. A shell may have gaps between its marks, so its centre is a mean and needn't be a level. Weight in a distant band can pull a mark far out, and the centre too.", "Densities of states are of both spins, and are converged to about 5%, except beside narrow peaks and in dips. Those at the Fermi level are averaged over about 0.1 eV, so beside a steep edge they take in its tail.", "The rest of the states lies in shells that aren't named, such as most elements' outer s, or in no orbital, as between the atoms. Most metals' empty p shells aren't projected on, so their neighbours' counts and shares take in part of that weight.", "The remaining notes are on the crystal's structure and ground state.", "r²SCAN puts the magnetic metals Cr, Fe and Co too low in energy beside many of their compounds, so one that has been made can seem unstable, most of all where that element is among its competing phases.", "r²SCAN can give a metal moments that are too large, or that the real one lacks, and can choose the wrong order."], "structure": {"cell": {"a": 5.741}, "sites": [["Cr", "4a", 0, 0, 0], ["Fe", "4c", 0.25, 0.25, 0.25], ["Co", "4d", 0.75, 0.75, 0.75], ["Al", "4b", 0.5, 0.5, 0.5]], "relaxed_in": "r²SCAN", "starting_structure": "a calculated one from the Open Quantum Materials Database"}, "values": {"filled_shells": {"Cr 3d": {"electrons_per_atom": 5.1, "centre_eV": -2.26, "lower_mark_eV": -4.6, "upper_mark_eV": -0.5}, "Fe 3d": {"electrons_per_atom": 6.9, "centre_eV": -2.46, "lower_mark_eV": -4.1, "upper_mark_eV": -0.9}, "Co 3d": {"electrons_per_atom": 7.9, "centre_eV": -2.26, "lower_mark_eV": -4.1, "upper_mark_eV": -0.9}, "Al 3p": {"electrons_per_atom": 2.6, "centre_eV": -3.69, "lower_mark_eV": -6.3, "upper_mark_eV": -1.3}}, "states_at_the_fermi_level_per_eV_per_atom": 0.15, "mean_states_per_eV_per_atom_in_ranges_from_the_fermi_level": {"−1.5 to 0 eV": 1.2, "−0.3 to 0 eV": 0.23, "0 to 0.3 eV": 0.31, "0 to 1.5 eV": 0.81}, "shares_at_the_fermi_level_percent": {"Cr 3d": 43, "Fe 3d": 35, "Al 3p": 7, "Co 3d": 6, "the rest": 8}, "states_at_the_fermi_level_per_eV_per_atom_of_its_element": {"Cr 3d": 0.25, "Fe 3d": 0.21, "Co 3d": 0.037, "Al 3p": 0.041}}, "ground_state": {"method": "r²SCAN", "program": "our DFT code", "energy_above_hull_meV_per_atom": 173, "magnetic_order": "ferrimagnetic"}, "notes_on_the_results": {"notes": ["Within 1.5 eV of the Fermi level the density of states, per eV and atom and averaged over about 0.1 eV, is highest (2.48) at −1.15 eV. It stays above half of that from −1.63 to −0.93 eV, which reaches beyond those 1.5 eV. Within 1.5 eV of the Fermi level it is lowest (0.13) at −0.05 eV."]}, "run_times": {"this_property": ["Our DFT code, r²SCAN single point with density of states (4 atoms, 11×11×11 k-mesh, 20×20×20 k-mesh for the density of states, spin-polarised): 95 s on 4 vCPUs (Intel Xeon)."]}}